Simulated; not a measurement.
{"formula": "InI", "space_group": "Cmcm", "property": "the gap in a hybrid whose share of exact exchange follows the crystal's screening", "method": {"name": "a dielectric-dependent hybrid, starting from the crystal as relaxed in r²SCAN+rVV10", "program": "dft", "run_in": "DD-r²SCANH with spin–orbit coupling", "in_general": "DD-r²SCANH is r²SCAN with a share 1/ε∞ of exact exchange at every range. Elements beyond Ni bring spin–orbit coupling, except beside some lanthanides. Zero-point motion, narrowing wide gaps by up to 1 eV, is omitted. Allowing for both, over 39 solids (Riemelmoser et al., 2026, Nat. Commun. 17, 8323) its mean error was 0.1 eV for gaps under 4.5 eV and 0.4 above. HSE06 rivals it only below 2 eV. The DFT code gives the permittivity and the levels, and our own scripts find the band edges among them.", "caveats": ["This hybrid has no fitted number, but its authors chose r²SCAN as its base by agreement with measured band gaps, and this crystal may have been among those compared."]}, "structure": {"cell": {"a": 4.831, "b": 12.653, "c": 4.711}, "sites": [["In", "4c", 0, 0.0995, 0.25], ["I", "4c", 0, 0.353, 0.25]], "relaxed_in": "r²SCAN+rVV10", "starting_structure": "a measured one from the Crystallography Open Database"}, "values": {"band_gap_by_DD-r²SCANH_in_eV": 1.62, "excess_of_the_least_direct_gap_over_the_band_gap_by_DD-r²SCANH_in_eV": 0.16, "electronic_permittivity_by_r²SCAN": 9.1}, "notes_on_the_results": {"notes": ["The DFT code calculated the crystal as relaxed in r²SCAN+rVV10, with no atom moved, in the dielectric-dependent hybrid DD-r²SCANH, which here is r²SCAN with 11.0% exact exchange at every range.", "That share is the inverse of the electronic permittivity, which by perturbation theory in r²SCAN is 9.10, the mean of the principal values 8.34, 9.00 and 9.97.", "Band gap in DD-r²SCANH, with spin–orbit coupling: 1.62 eV, indirect, from a point near k = (0.56, 0, 0) to a point near k = (0, 1, 0.32). The least direct gap is 1.78 eV, at a point near k = (0, 1, 0.32). Without the coupling the band gap is 1.66 eV. The change that the coupling makes was found on a coarser k-mesh. Here k is in the reciprocal axes of the conventional cell."]}, "run_times": {"this_calculation": ["r²SCAN DFPT permittivity and Born charges with their ground state (4 atoms, 160 k-points, 1,008-point non-uniform k-mesh for the field's response in a reduced basis): 8.4 min on 4 vCPUs (Intel Xeon).", "r²SCAN-based global hybrid single point with band energies, 2 runs (4 atoms): 36 s (100 k-points, bands at 7 k-points) and 2.0 min (162 k-points, bands at 9 k-points) on 16 vCPUs (AMD EPYC).", "r²SCAN+SOC single point with band energies (4 atoms, 48 k-points, with a search for the band edges over many further k-points): 93 s on 16 vCPUs (Intel Xeon).", "r²SCAN-based global hybrid+SOC single point with band energies (4 atoms, 100 k-points, bands at 2 k-points): 7.7 min on 16 vCPUs (Intel Xeon).", "Together these used 3.7 vCPU-hours."]}}